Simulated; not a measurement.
{"formula": "CsLiCl2F8", "space_group": "C2/m", "property": "relaxed structure and formation energy", "method": {"name": "r²SCAN", "program": "dft", "known_error": "On oxides and halides in our tests, it missed measured formation enthalpies by 0.07 eV per atom and volumes by 1% on average. Its competing phases and elements may have used any of our builds. Put on one zero, their energies agreed within 0.13 meV per atom in nine of ten, but about one magnetic run in fifty ended in another state."}, "notes": ["The hull is built from a list of measured and predicted phases of these elements, in the same method. Most of those were relaxed by a learned potential and then loosely by DFT, which in a few left the potential's cell as it was.", "A label such as F1 counts that element's sites, in the structure's order.", "The formation energy is relative to bcc Cs, bcc Li, Cl₂ molecules and F₂ molecules.", "Our list of phases has no other structure of this formula, so none was compared.", "The gap of a halide in r²SCAN is typically 25 to 35% too narrow, by our tests."], "values": {"formation_energy_eV_per_atom": -1.493, "energy_above_hull_meV_per_atom": 44, "cohesive_energy_eV_per_atom": 2.48, "band_gap_eV": 3.73, "gap_is_direct": false, "least_direct_gap_eV": 3.8, "density_g_per_cm3": 3.06, "volume_Å3_per_atom": 16.41, "magnetic_order": "none", "dimensions_of_bonding": 3, "is_polar": false, "nearest_neighbours_Å": {"Cl–F": 1.8, "Li–F": 1.97, "Cs–F": 2.99}, "neighbours": {"Cs": "10 F (2 at 2.99, 4 at 3.04 and 4 at 3.46 Å)", "Li": "6 F (2 at 1.97 and 4 at 2.16 Å) [LiF₆ octahedron, angles 73 to 107°]", "Cl": "4 F (1 at 1.80, 2 at 1.82 and 1 at 1.83 Å)", "F1": "1 Cl at 1.80 Å and 1 Li at 1.97 Å", "F2": "1 Cl at 1.83 Å and 3 Cs (1 at 2.99 and 2 at 3.46 Å)", "F3": "1 Cl at 1.82 Å, 1 Li at 2.16 Å and 1 Cs at 3.04 Å"}, "lowest_mixture_of_other_formulas": [{"formula": "CsCl2F7", "space_group": "P2_1/c", "share_of_atoms": 0.833, "formation_energy_eV_per_atom": -1.21, "structure_is_by_analogy": true}, {"formula": "LiF", "space_group": "Fm-3m", "share_of_atoms": 0.167, "formation_energy_eV_per_atom": -3.171, "structure_is_from": "the Materials Project"}], "energy_above_that_mixture_meV_per_atom": 44}, "structure": {"cell": {"a": 7.177, "b": 6.223, "c": 8.837, "beta": 93.64}, "sites": [["Cs", "2a", 0, 0, 0], ["Li", "2c", 0, 0, 0.5], ["Cl", "4i", 0.445, 0, 0.694], ["F", "4i", 0.2733, 0, 0.5371], ["F", "4i", 0.3899, 0, 0.1401], ["F", "8j", 0.0505, 0.208, 0.3106]], "relaxed_in": "r²SCAN", "before_relaxation": {"source": "a calculated one from the Alexandria database", "space_group": "C2/m", "cell": {"a": 6.73, "b": 6.298, "c": 9.383, "beta": 90.53}, "sites": [["Cs", "2a", 0, 0, 0], ["Li", "2c", 0, 0, 0.5], ["Cl", "4i", 0.4381, 0, 0.6995], ["F", "4i", 0.2853, 0, 0.5381], ["F", "4i", 0.4169, 0, 0.1333], ["F", "8j", 0.0589, 0.2089, 0.3038]]}}, "notes_on_the_results": {"notes": ["DFT reaches this structure both by itself and after a learned potential has taken the relaxation's first steps. No distortion of lower symmetry was looked for, except any that an order of spins or orbitals brings, so the crystal may be unstable against one.", "Through its 6 F, Li shares corners with 6 Cl. Through its 4 F, Cl shares corners with 3 Li. That count leaves out Cs.", "No moments survive from a start with parallel spins.", "The band gap is indirect, from the zone-boundary point k = (0, 0, 0.5) to a point near k = (0.03, 0.5, −0.5). The least direct gap lies at a point near k = (0.01, 0.48, −0.5). Here k is in the reciprocal axes of the conventional cell."]}, "run_times": {"relaxation_and_ground_state": ["The learned potential PET-MAD, first guess at the structure, which DFT may not use (12 atoms): 13 s on 4 vCPUs (AMD EPYC).", "r²SCAN single point, 3 runs (12 atoms): from 11 s (192 k-points) to 14 s (48 k-points, spin-polarised) on 4 vCPUs (Intel Xeon), summing to 39 s.", "r²SCAN relaxation, 3 runs (12 atoms): from 11 s (36 k-points, 4 steps) to 22 s (48 k-points, 10 steps) on 4 vCPUs (Intel Xeon), summing to 49 s.", "r²SCAN single point with band energies (12 atoms, 48 k-points, bands at 108 k-points): 7 s on 16 vCPUs (Intel Xeon).", "r²SCAN single point with band energies, 2 runs (12 atoms, 48 k-points): 8 s (bands at 15 k-points) and 14 s (bands at 55 k-points) on 4 vCPUs (Intel Xeon).", "Together these used 10 vCPU-minutes."]}}